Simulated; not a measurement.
{"formula": "Ba2SmInSe5", "space_group": "Cmc2_1", "property": "relaxed structure and ground state", "method": {"name": "vdW-DF-cx", "program": "VASP 6.6.1", "in_general": "The crystal is relaxed with density functional theory in VASP, a plane-wave PAW code, using vdW-DF-cx, a nonlocal van der Waals functional, with spin. DFT starts from a learned potential's guess (PET-MAD or PET-OMat) where that lies near the starting structure, and from the starting structure too where the guess goes far. A few collinear magnetic orders are tried wherever a moment survives, and the relaxation keeps the starting symmetry unless such an order lowers it. All this is at 0 K, for perfectly ordered crystals, without zero-point energy, spin–orbit coupling or a Hubbard U. VASP gives the energies, forces and stresses, and our own optimiser moves the atoms and the cell, with the stress corrected for the finite cutoff.", "caveats": ["Sm's empty 4f level may really lie below the conduction band, and narrow the gap.", "Holding 4f in the core can leave false steps in formation energy against La and Lu, which keep it in the valence. We haven't measured them in vdW-DF-cx. A frozen 4f shell overstates the lanthanides' contraction. In our r²SCAN tests against measured cells, insulators' volumes were typically 2% too large with Pr or Nd and 1 to 2% too small with Dy to Tm, against 0.5% too large with Y, La or Lu.", "Our PAW files hold the 4f electrons of Sm in the core, as those of a trivalent ion, so its 4f moments and levels are left out unless a method treats that shell by name."]}, "notes": ["Sm is calculated as trivalent, with its 4f electrons held in the core, so their moment and levels are left out."], "values": {"volume_Å3_per_atom": 29.41, "density_g_per_cm3": 5.86, "formation_energy_eV_per_atom": -1.68, "band_gap_eV": 0.98, "least_direct_gap_eV": 0.98, "magnetic_order_without_4f_moments": "none"}, "structure": {"cell": {"a": 4.289, "b": 18.716, "c": 13.192}, "sites": [["Ba", "4a", 0, 0.1168, 0], ["Ba", "4a", 0, 0.1313, 0.369], ["Sm", "4a", 0, 0.2112, 0.6673], ["In", "4a", 0, 0.4506, 0.2443], ["Se", "4a", 0, 0.0481, 0.6283], ["Se", "4a", 0, 0.2912, 0.0223], ["Se", "4a", 0, 0.3139, 0.3195], ["Se", "4a", 0, 0.3607, 0.6824], ["Se", "4a", 0, 0.4942, 0.9205]], "relaxed_in": "vdW-DF-cx", "starting_structure": "a measured one from the Crystallography Open Database", "before_relaxation": {"space_group": "Cmc2_1", "cell": {"a": 4.287, "b": 18.805, "c": 13.25}, "sites": [["Ba", "4a", 0, 0.1162, 0], ["Ba", "4a", 0, 0.1312, 0.3675], ["Sm", "4a", 0, 0.2108, 0.6642], ["In", "4a", 0, 0.4486, 0.2447], ["Se", "4a", 0, 0.0481, 0.6324], ["Se", "4a", 0, 0.291, 0.0208], ["Se", "4a", 0, 0.3143, 0.3153], ["Se", "4a", 0, 0.3588, 0.6814], ["Se", "4a", 0, 0.4948, 0.9163]]}}, "measured": ["Measured at 153 K: a = 4.287 Å, b = 18.805 Å and c = 13.250 Å (Yin et al., Inorganic Chemistry, 2012; COD 4329520). The relaxed volume is 0.9% smaller. In the measured cell, the relaxed fractional coordinates put every atom within 0.08 Å of its measured place."], "notes_on_the_results": {"notes": ["Relaxed Ba₂SmInSe₅: space group Cmc2_1, 18 atoms in the primitive cell, 29.41 Å³ per atom, 5.86 g/cm³", "Neighbours: Ba1 and Ba2 have 8 Se at 3.25 to 3.76 Å. Sm has 6 Se at 2.81 to 3.09 Å [SmSe₆ octahedron, uneven bonds, angles 83 to 97°]. In has 4 Se (1 at 2.54, 2 at 2.63 and 1 at 2.74 Å) [InSe₄, with angles of 93, 103, 109 and 122°]. Se1 has 2 In at 2.63 Å (109° apart), 1 Sm at 3.09 Å and 2 Ba at 3.52 and 3.76 Å. Se2 has 2 Sm at 2.87 Å (97° apart) and 3 Ba (1 at 3.28 and 2 at 3.29 Å). Se3 has 1 In at 2.74 Å, 2 Sm at 2.97 Å and 3 Ba (2 at 3.46 and 1 at 3.48 Å). Se4 has 1 Sm at 2.81 Å and 4 Ba (2 at 3.25 and 2 at 3.27 Å). Se5 has 1 In at 2.54 Å and 4 Ba (2 at 3.25 and 2 at 3.31 Å). The shortest Sm–In distance is 3.85 Å.", "Formation energy: −1.680 eV per atom, from bcc Ba (space group Im-3m), rhombohedral Sm (space group R-3m), tetragonal In (space group I4/mmm) and trigonal Se (space group P3_121).", "Holding 4f in the core can leave false steps in formation energy against La and Lu, which keep it in the valence. We haven't measured them in vdW-DF-cx. A frozen 4f shell overstates the lanthanides' contraction. In our r²SCAN tests against measured cells, insulators' volumes were typically 2% too large with Pr or Nd and 1 to 2% too small with Dy to Tm, against 0.5% too large with Y, La or Lu. Sm's empty 4f level may really lie below the conduction band, and narrow the gap.", "Magnetism: no moments survive from a start with parallel spins. Sm's 4f moment is left out, since its 4f electrons are held in the core.", "Band gap (vdW-DF-cx): 0.98 eV, direct, at Γ."]}, "run_times": {"this_calculation": ["The learned potential PET-OMat, first guess at the structure, which DFT may not use (18 atoms): 9 s on 4 vCPUs (AMD EPYC).", "VASP, vdW-DF-cx single point, 3 runs (18 atoms): from 1.8 min (10 k-points, spin-polarised, light settings) to 3.3 min (81 k-points) on 32 vCPUs (AMD EPYC), summing to 7.8 min.", "The learned potential PET-OMat, finite-difference Hessian to precondition DFT's relaxation, 2 runs (18 atoms): 8 to 9 s each on 4 vCPUs (Intel Xeon).", "VASP, vdW-DF-cx relaxation, 2 runs (18 atoms): 3.2 min (20 k-points, 3 steps) and 5.6 min (10 k-points, 4 steps) on 32 vCPUs (AMD EPYC).", "VASP, vdW-DF-cx single point with band energies (18 atoms, 81 k-points, bands at 73 k-points): 5.7 min on 32 vCPUs (Intel Xeon).", "Together these used 12 vCPU-hours."]}}